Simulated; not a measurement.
{"title": "Selective deposition: a molecule's loss from a full layer of pyridine on amorphous MoO₃ with 4.1 OH per nm² (a model of molybdenum's native oxide), by H₂O [water]", "notation": "A star marks what is bound to the surface. Where an atom or a bond is called the face's, it may be the layer's.", "scope": "Only a few sorts of loss were searched, and “the by-product” is whatever leaves the layer. No other isomer of what leaves was searched.", "series": [{"series": "Selective deposition: a molecule's loss from a layer of pyridine on each surface, by H₂O [water]", "what_changes": "the surface"}, {"series": "Selective deposition: a molecule's loss from a layer of each inhibitor on amorphous MoO₃ with 4.1 OH per nm² (a model of molybdenum's native oxide), by H₂O [water]", "what_changes": "the inhibitor"}, {"series": "Selective deposition: a molecule's loss from a layer of pyridine on amorphous MoO₃ with 4.1 OH per nm² (a model of molybdenum's native oxide), by each co-reactant", "what_changes": "the co-reactant"}], "method": {"slab": "The slab is a free film of fixed area, which a learned potential quenched from the melt, gave three split water molecules on top, and annealed. r²SCAN+rVV10 then relaxed it, and found no lower form in three anneals of 2 ps from 600 K. Its lower part is held, and its back is bare. It carries a layer of C₅H₄N and H from pyridine, held by C–O bonds (pyridine → C₅H₄N* + H*), with 3 in the cell, or 2.0 per nm². Learned potentials proposed that packing, and it's full by our own criterion. For each sort of loss up to three molecules were tried, from the half that the potential finds better held (or the nearest pairs, for a disulfide), and the easiest is given. A weaker one may go sooner, and the last ones later. For this record DFT relaxed all but the 43 held atoms of the slab's 138 (Mo₂₄C₁₅H₂₁N₃O₇₅), in a periodic cell of 13.00 by 13.00 Å at 120° (1.46 nm²) that is 30 Å high.", "dft": "Plane-wave PAW DFT, with a cutoff of 540 eV (around which the plane waves fade out), the Γ point alone, Gaussian smearing of 0.01 eV and a dipole correction. Each gas is one molecule in a box, at the same cutoff. Structures were converged on r²SCAN+rVV10's own forces, to 0.03 eV/Å unless a doubt says otherwise, by our optimiser, in which a learned potential only chooses the next point. Each energy is then a single point with a search for lower electronic states, magnetic ones included. The values in HSE06-D3(BJ), optB88-vdW and rev-vdW-DF2 are such single points on r²SCAN+rVV10's structures, and not those methods' own minima or saddles. ωB97M-V was run only where r²SCAN+rVV10 gives the slab a gap of over 1.2 eV in all the states concerned.", "search_for_poses": "The bound state is the lowest unreacted one that the searches for reactions met, so only places near the reacting sites were tried.", "search_for_reactions": "The sorts of reaction were chosen by rule, from the molecule's groups and the face's sites. Each was searched with the potential PET-MAD (PET-MAD-S 1.6, learned from r²SCAN without spin), with D3(BJ) added, from many docked starts at a few sites of each kind, by climbing from half-made bonds and by driving them. DFT followed the likeliest paths of the likeliest sorts, going by their tops and by how firmly their products are held. A product is its own path's, where one was joined, and a lower one may lie at another site. No barrier was searched for between the gas, the bound state and a path's own start. A lower path, or another reaction altogether, may exist.", "states": "All of these are r²SCAN+rVV10's, unless a key names another method. An atom's number is its place in the cell, and a bonded neighbour is any atom within about 1.3 times the sum of the covalent radii, which at a saddle can be a mere contact. An imaginary wavenumber is from DFT's curvature along a direction that the optimiser's model gave, so its size is a lower limit. Atoms' moments are Hirshfeld's. A slab's gap and edges are those of the whole thin slab at its k-points, surface states and underside included, so they aren't the material's own. Where a molecule has no bound empty level, its LUMO is a state of its box. The dipole is the whole cell's, and is positive where its positive end is on top. Positions are those of the molecule and the atoms that hold it, with the vacuum along +z."}, "known_errors": ["This method's transition states missed our check against measurements: r²SCAN+rVV10 put 18 of 19, mostly of small molecules on silicon and metals, lower against the gas than experiments do, and was off by 0.38 eV on average (76% of their mean size, or 3.7 decades in a rate at 250 °C), and rev-vdW-DF2 by 0.30 eV (59%). A second check judged r²SCAN+rVV10's mean errors by pass marks that we fixed beforehand. Its measurements are mostly of small molecules, and its desorptions mostly of weakly bound ones, near 200 K. The 55 free-energy barriers to desorption from metals were 22% off, mostly too high, which passes, but is no better than guessing one value for all (rev-vdW-DF2 was 30% off, mostly too low, and misses). Without Au and Ag r²SCAN+rVV10's error is 32%, which would miss. The 31 on bare oxides and graphite were 18% off, which passes (rev-vdW-DF2 was 29% off, and misses). The 20 prefactors of desorption were 1.5 decades off, mostly too high, which only just passes, but is no better than guessing one value for all. The 16 free-energy barriers to a first reaction on metals were 26% off, mostly too low, which misses (rev-vdW-DF2 was 26% off, mostly too low, and misses). The 14 free-energy barriers to a layer's decomposition on metals were 51% off, mostly too high, which misses, and is no better than guessing one value for all (rev-vdW-DF2 was 50% off, and misses). The worst was four times too high, in a perfect layer that left its fragments no free site, and 3 more layers gave no value. The 10 chances that a precursor reacts at a collision were 4.2 decades off, too high in 8, which misses, and is no better than guessing one value for all (rev-vdW-DF2 was 4.0 decades off, too high in 8, and misses). About half of those references are our estimates from the dose that saturates a face, whereas the calculation is for its best site. The 12 chances that H₂ or CH₄ reacts at a collision with a metal were 1.6 decades off, too high in 12, which passes (rev-vdW-DF2 was 1.0 decades off, too high in 10, and passes). The 43 full layers' densities were 27% off, which misses. On metals the outcome was right for 42 of 43 molecules that react on heating, and 18 of 27 that leave whole, which misses. Another 5 of its slowest cases hadn't ended. No rate was checked for a precursor of Mo, Ru or Hf, on a native oxide, or for any precursor on a layer.", "Outside the rates, energies are electronic ones, extrapolated to no smearing, with no zero-point, thermal or entropy terms and no spin–orbit coupling. They hold for this slab and coverage, and the slab's size wasn't varied for this case.", "The layer is one small, perfect patch, and its neighbours' rearranging adds noise to every energy. A molecule beside a gap, a step or an earlier loss may go much sooner. One that has made further bonds to the face or to its neighbours, which this layer leaves out, may go much later.", "These are calculated steps on ideal slabs, and no forecast of whether or where a film grows, even where the methods agree. A rule that we built on such steps called 22 of 50 published cases of selective deposition rightly (44%), where always saying “no selectivity” gets 25."], "doubts": ["This is one patch of 1.5 nm² of one glass, whose sites differ from each other and from other patches'. It has a hollow about 5 Å deep. All of its Mo is Mo(VI), where a real native oxide has lower oxides and the metal beneath it, which can take or give electrons.", "Some of these results are doubtful; see the notes after them."], "binding": {"value": {"quantity": "adsorption energy, which is negative where it binds. With its sign turned it's the barrier to desorption, if none lies in the way of adsorption", "eV": {"r²SCAN+rVV10": -0.47, "HSE06-D3(BJ)": 0.05, "optB88-vdW": -0.52, "rev-vdW-DF2": -0.48}, "agreement": "The slab's 4 methods with dispersion disagree on the sign, and span 0.57 eV, or 121% of r²SCAN+rVV10's value."}, "held_by": "1 hydrogen bond between its O and the face's H and 2 hydrogen bonds between its H and the face's O", "shortest_distances_Å": {"its O to the face's H": 1.56, "its H to the face's O": 1.77}, "states": {"the surface alone": {"bonded_neighbours_Å": {"O52": "Mo29 1.72", "H116": "N109 1.06"}, "bader_charges_e": {"O52": -0.89, "H116": 0.56}, "moments_muB": {"cell": 0.0, "Mo73": -0.83, "Mo77": -0.69, "Mo17": 0.66, "Mo13": 0.64}, "gap_eV": {"r²SCAN+rVV10": 0.38, "HSE06-D3(BJ)": 1.2}, "band_edges_from_the_vacuum_eV": {"r²SCAN+rVV10": {"highest_filled": -3.6, "lowest_empty": -3.23}, "HSE06-D3(BJ)": {"highest_filled": -4.33, "lowest_empty": -3.13}}, "dipole_e_Å": 2.37}, "the free molecule": {"bonded_neighbours_Å": {"O139": "H140 0.96, H141 0.96", "H140": "O139 0.96"}, "bader_charges_e": {"O139": -1.13, "H140": 0.57}, "homo_lumo_gap_eV": {"r²SCAN+rVV10": 7.22, "HSE06-D3(BJ)": 7.97}}, "the bound molecule": {"bonded_neighbours_Å": {"O52": "Mo29 1.71", "H116": "N109 1.07", "O139": "H141 0.97, H140 0.98", "H140": "O139 0.98"}, "bader_charges_e": {"O52": -0.87, "H116": 0.57, "O139": -1.22, "H140": 0.64, "sum over the atoms from the gas": 0.03}, "moments_muB": {"cell": 4.0, "Mo73": 0.82, "Mo17": 0.66, "Mo13": 0.64, "Mo25": 0.61}, "gap_eV": {"r²SCAN+rVV10": 0.39, "HSE06-D3(BJ)": 0.92}, "dipole_e_Å": 2.56}}, "vibrations": {"method": "r²SCAN+rVV10, harmonic, with imaginary wavenumbers written as negative", "moving_atoms": "H3O3", "zero_point_energy_less_the_reactants_eV": 0.11, "wavenumbers_per_cm": [3624, 3473, 2443, 1645, 1513, 1105, 892, 870, 704, 626, 485, 301, 248, 232, 224, 205, 163, 142]}, "positions_Å": "Mo29 8.50 -4.00 13.20; O52 8.83 -2.67 14.23; N109 7.39 -0.01 17.50; H116 7.83 -0.93 17.15; O139 8.15 -2.43 16.86; H140 8.52 -2.46 15.96; H141 7.30 -2.90 16.81"}, "notes_on_the_binding": ["HSE06-D3(BJ)'s values are less sure, since the program warned of the surface alone and the bound molecule (dispersion reference change).", "optB88-vdW's values are less sure, since the program warned of the bound molecule (changed order).", "rev-vdW-DF2's values are less sure, since the program warned of the bound molecule (changed order)."], "reactions": [{"sort": "the group's removal with the co-reactant", "equation": "C₅H₅N* + H₂O → C₅H₅NO + 2 H*", "reacting_bonds": {"where_the_product's_search_began": "with its proton passed on by an OH bonded to one Mo, for the first molecule that was tried", "bonds_to_form": ["C110–O139", "H140–O56", "H99–O15", "H141–O15"], "bonds_to_break": ["O139–H140", "O139–H141", "C110–O15", "O56–H99"]}, "outcome": "No path for this step was found, so the barrier is unknown. The search ended thus: “The search hadn't ended after 540 DFT calculations.” The product is the lowest that a separate search with the potential found, relaxed by DFT. The product has a lower form, which a learned potential found and DFT relaxed, and the way to it wasn't calculated.", "doubts": ["Some of these results are doubtful; see the notes after them."], "values": [{"quantity": "reaction energy with the by-product in the gas, from the reactants apart", "eV": {"r²SCAN+rVV10": 0.94, "HSE06-D3(BJ)": 1.37, "optB88-vdW": 0.92, "rev-vdW-DF2": 0.74}, "agreement": "The slab's 4 methods with dispersion agree on the sign, and span 0.63 eV, or 67% of r²SCAN+rVV10's value."}, {"quantity": "the same, with the product in its settled form", "eV": {"r²SCAN+rVV10": 0.76, "HSE06-D3(BJ)": 1.05, "optB88-vdW": 0.84, "rev-vdW-DF2": 0.66}, "agreement": "The slab's 4 methods with dispersion agree on the sign, and span 0.39 eV, or 51% of r²SCAN+rVV10's value."}], "notes": ["HSE06-D3(BJ)'s values are less sure, since the program warned of the surface before the step, the adsorbed complex, the surface after the step and the settled product (dispersion reference change).", "optB88-vdW's values are less sure, since the program warned of the adsorbed complex and the surface after the step (changed order).", "rev-vdW-DF2's values are less sure, since the program warned of the adsorbed complex and the surface after the step (changed order)."], "states": [{"state": "the surface after the step", "is": "a minimum", "lengths_Å": {"H140–O56": 0.98, "H99–O15": 0.97, "H141–O15": 0.98, "O56–H99": 2.48}, "bonded_neighbours_Å": {"O15": "H99 0.97, H141 0.98, Mo25 2.18", "O56": "H140 0.98, Mo73 1.95", "H99": "O15 0.97", "H140": "O56 0.98", "H141": "O15 0.98"}, "bader_charges_e": {"O15": -1.22, "O56": -1.16, "H99": 0.65, "H140": 0.61, "H141": 0.65}, "moments_muB": {"cell": 0.0, "Mo73": -0.8, "Mo17": 0.65, "Mo13": 0.6, "Mo25": 0.56}, "gap_eV": {"r²SCAN+rVV10": 0.18, "HSE06-D3(BJ)": 0.6}, "band_edges_from_the_vacuum_eV": {"r²SCAN+rVV10": {"highest_filled": -3.86, "lowest_empty": -3.69}, "HSE06-D3(BJ)": {"highest_filled": -4.32, "lowest_empty": -3.72}}, "dipole_e_Å": 2.09}, {"state": "the leaving gas", "is": "a molecule of C₅H₅NO", "lengths_Å": {"C110–O139": 1.22}, "bonded_neighbours_Å": {"C110": "O139 1.22, N109 1.41, C111 1.44", "O139": "C110 1.22"}, "bader_charges_e": {"C110": 1.42, "O139": -1.23}, "homo_lumo_gap_eV": {"r²SCAN+rVV10": 3.56, "HSE06-D3(BJ)": 4.36}}, {"state": "the settled product", "bonded_neighbours_Å": {"O15": "H99 0.97, H141 0.98, Mo25 2.20", "O56": "H140 0.98, Mo73 1.92", "H99": "O15 0.97", "H140": "O56 0.98", "H141": "O15 0.98"}, "bader_charges_e": {"O15": -1.23, "O56": -1.15, "H99": 0.64, "H140": 0.62, "H141": 0.64}, "moments_muB": {"cell": 2.0, "Mo25": 1.05, "Mo73": -0.78, "Mo17": 0.69, "Mo13": 0.62}, "gap_eV": {"r²SCAN+rVV10": 0.49, "HSE06-D3(BJ)": 1.26}, "dipole_e_Å": 2.18}], "positions_Å": {"the surface after the step": "O15 6.70 0.05 15.40; Mo25 6.20 1.31 13.69; O56 9.96 -0.26 15.51; Mo73 11.61 -0.97 16.27; H99 7.50 -0.50 15.31; H140 10.00 -0.27 14.54; H141 5.96 -0.48 15.76"}, "notes_on_the_results": {"doubts": ["The relaxation of the adsorbed complex ran out of steps, with a largest force of 0.06 eV/Å.", "The single point of the adsorbed complex has a force of 0.14 eV/Å, where the run that made its structure had 0.06.", "The program warned of the electronic state or energy of the adsorbed complex (changed order).", "The relaxation of the settled product ran out of steps, with a largest force of 0.09 eV/Å.", "The program warned of the electronic state or energy of the settled product (unconfirmed state)."]}}], "rates": {"about": "Rates are by transition-state theory, from each named method's energies on r²SCAN+rVV10's structures, with a value for each temperature. The spread is the range of the methods' logarithms. rev-vdW-DF2 and optB88-vdW are close kin, so their agreement shows little. Gases are ideal, with their translation, rigid rotation, symmetry number and spin. Calculated vibrations are r²SCAN+rVV10's harmonic ones, of the whole molecule and of the surface's light atoms that it engages. A small imaginary one counts as real, and any under 50 cm⁻¹ is raised to that. Every site is taken to cover 0.2 nm², to match the calculated one, to ignore its neighbours and to trap each molecule that strikes it while it's empty. Desorption follows from that by detailed balance. “At once” marks a constant over kT/h, about 10¹³ s⁻¹, where this theory fails and no spread is given. A reaction's rate is how fast an unreacted site is converted for good, if that were its only reaction. A layer's group that leaves as a molecule counts as lost only once it's in the gas. The rate includes the wait for a molecule, so it can't exceed the collisions, and methods that all reach that limit may still differ on the barrier. Tunnelling, other conformers and a weakly bound molecule's free gliding are left out, so the spread isn't the whole error. These are single steps on an ideal face, and not rates of growth.", "celsius": [150, 250, 350, 450], "gas_pressure_Pa": 10, "log10_collisions_with_a_site_per_second": [4.8, 4.7, 4.7, 4.7], "the_whole_molecule": {"vibrations": "calculated", "entropy_of_adsorption_J_per_mol_K_at_250_C_and_1_bar": -139, "desorption": {"log10_prefactor_per_second_at_250_C": 15.8, "arrhenius_activation_energy_eV_at_250_C": {"r²SCAN+rVV10": 0.36, "rev-vdW-DF2": 0.37, "optB88-vdW": 0.41}, "log10_rate_constant_per_second": {"r²SCAN+rVV10": [11.4, 12.3, 12.8, "at once"], "rev-vdW-DF2": [11.3, 12.2, 12.8, 13.1], "optB88-vdW": [10.8, 11.8, 12.4, 12.8], "HSE06-D3(BJ)": ["at once", "at once", "at once", "at once"]}}, "log10_share_of_sites_taken_if_it_did_not_react": {"r²SCAN+rVV10": [-6.7, -7.5, -8.1, -8.5], "rev-vdW-DF2": [-6.6, -7.5, -8.1, -8.5], "optB88-vdW": [-6.0, -7.0, -7.7, -8.2], "HSE06-D3(BJ)": [-12.8, -12.5, -12.3, -12.1], "spread": [6.8, 5.5, 4.6, 3.9]}}, "reactions": [{"equation": "C₅H₅N* + H₂O → C₅H₅NO + 2 H*", "note": "No path was found, so it has no rate."}]}, "notes_on_the_results": {"doubts": ["The layer is crowded, in that its weakest molecule gains 1.0 eV less than a lone one in r²SCAN+rVV10. Any one molecule's loss can relieve that, so a fast loss may only thin the layer.", "D3's coefficients for Mo switch near these structures, by a step of about 0.18 eV for each such atom, so HSE06-D3(BJ)'s values are less sure.", "The relaxation of the bound molecule ran out of steps, with a largest force of 0.06 eV/Å.", "The single point of the bound molecule has a force of 0.14 eV/Å, where the run that made its structure had 0.06.", "The program warned of the electronic state or energy of the bound molecule (changed order)."]}, "run_times": ["r²SCAN+rVV10 relaxation, with the learned potential PET-MAD choosing the steps, 10 runs (129 to 141 atoms): 1,502 to 7,774 s each on 16 vCPUs (AMD EPYC, Intel Xeon).", "r²SCAN+rVV10 single point, with a search for lower electronic states, 7 runs (129 to 141 atoms): 414 to 1,426 s each on 16 vCPUs (AMD EPYC, Intel Xeon).", "r²SCAN+rVV10 relaxation of a molecule in the DFT code, with the learned potential PET-MAD choosing the steps, 2 runs (3 to 12 atoms): 14 to 25 s each on 8 vCPUs (AMD EPYC).", "r²SCAN+rVV10 single point of a molecule in the DFT code, with a search for lower electronic states, 2 runs (3 to 12 atoms): 15 to 49 s each on 8 vCPUs (AMD EPYC, Intel Xeon).", "search for the step's paths with the learned potential PET-MAD and D3(BJ) (141 atoms): 8,210 s on 32 vCPUs (AMD EPYC).", "r²SCAN+rVV10 search for saddles and their ends in the DFT code, with the learned potential PET-MAD choosing the steps (141 atoms): 35,940 s on 16 vCPUs (AMD EPYC).", "search for the lowest product with the learned potential PET-MAD and D3(BJ) (141 atoms): 996 s on 32 vCPUs (AMD EPYC).", "r²SCAN+rVV10 search near a path's top in the DFT code, with the learned potential PET-MAD choosing the steps (141 atoms): 2,682 s on 16 vCPUs (Intel Xeon).", "rev-vdW-DF2 single point, with a search for lower electronic states, 5 runs (129 to 141 atoms): 251 to 1,080 s each on 16 vCPUs (AMD EPYC, Intel Xeon).", "optB88-vdW single point, with a search for lower electronic states, 5 runs (129 to 141 atoms): 357 to 1,261 s each on 16 vCPUs (Intel Xeon).", "HSE06-D3(BJ) single point, with a search for lower electronic states, 5 runs (129 to 141 atoms): 758 to 5,598 s each on 16 vCPUs (Intel Xeon).", "anneals by molecular dynamics, and relaxations with a learned potential, and not DFT (129 atoms): 35 s on one shared H100.", "rev-vdW-DF2 single point of a molecule in the DFT code, with a search for lower electronic states, 2 runs (3 to 12 atoms): 9 to 79 s each on 8 vCPUs (AMD EPYC, Intel Xeon).", "optB88-vdW single point of a molecule in the DFT code, with a search for lower electronic states, 2 runs (3 to 12 atoms): 16 to 77 s each on 8 vCPUs (AMD EPYC, Intel Xeon).", "HSE06-D3(BJ) single point of a molecule in the DFT code, with a search for lower electronic states, 2 runs (3 to 12 atoms): 10 to 96 s each on 8 vCPUs (AMD EPYC, Intel Xeon).", "r²SCAN+rVV10 force constants by finite differences in the DFT code, 5 runs (129 to 141 atoms): 1,687 to 3,960 s each on 16 vCPUs (Intel Xeon).", "r²SCAN+rVV10 force constants by finite differences in the DFT code, 2 runs (3 to 12 atoms): 57 to 682 s each on 8 vCPUs (AMD EPYC, Intel Xeon)."]}